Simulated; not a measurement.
{"formula": "Li2PdTeO6", "space_group": "R3", "property": "effective masses", "method": {"name": "r²SCAN without spin–orbit coupling or phonons, as the bare bands' conductivity masses, averaged over each edge's carriers at 300 K", "program": "The DFT code and BoltzTraP2 26.3.1"}, "notes": ["A carrier's mass is the harmonic mean over directions.", "The distance to the next band is the least at one k-point, among the states within 0.1 eV of the edge.", "Spin–orbit coupling on its heavy atoms can change the masses markedly.", "Coordinates of k are in the reciprocal axes of the conventional cell.", "The remaining notes are on the crystal's structure and ground state.", "In our tests on compounds of Rh, Ir, Pd, Pt or Au with oxygen or a halogen, the gap in r²SCAN was typically 30 to 50% narrower than HSE06's, which may itself be too wide."], "caution": "Some of these results are doubtful; see the notes after them.", "structure": {"cell": {"a": 5.124, "c": 14.273}, "sites": [["Li", "3a", 0, 0, 0], ["Li", "3a", 0, 0, 0.2597], ["Pd", "3a", 0, 0, 0.4658], ["Te", "3a", 0, 0, 0.79], ["O", "9b", 0.0013, 0.6385, 0.0517], ["O", "9b", 0.0371, 0.3531, 0.5373]], "relaxed_in": "r²SCAN", "starting_structure": "a calculated one, made by putting other elements into a structure from the Materials Project or the Crystallography Open Database and relaxing it with the learned potential PET-OMat"}, "values": {"electron_mass_mₑ": 4.6, "electron_masses_by_direction_mₑ": {"in the ab plane": 3.5, "along c": 11}, "electron_density_of_states_mass_mₑ": 12, "effective_density_of_conduction_states_at_300_K_per_cm3": 1.1e+21, "conduction_bottom_at": "near k = (0.51, −0.23, 0.72)", "distance_to_the_next_conduction_band_eV": 0.2, "hole_mass_mₑ": 4.6, "hole_masses_by_direction_mₑ": {"in the ab plane": 4.1, "along c": 5.9}, "hole_density_of_states_mass_mₑ": 15, "effective_density_of_valence_states_at_300_K_per_cm3": 1.5e+21, "valence_top_at": "near k = (0.51, −0.23, 0.72)", "distance_to_the_next_valence_band_eV": 0.07}, "ground_state": {"method": "r²SCAN", "program": "dft", "energy_above_hull_meV_per_atom": 0, "magnetic_order": "none"}, "notes_on_the_results": {"on_the_method": {"known_error": "We have no test on bands as narrow as its electrons' and holes', whose masses depend strongly on the functional, and whose real carriers often hop as small polarons."}}, "run_times": {"this_property": ["r²SCAN single point with band energies, 2 runs (10 atoms, 98 k-points): 6 s (bands at 2 k-points) and 12 s (bands at 78 k-points) on 4 vCPUs (Intel Xeon).", "r²SCAN single point with band energies, 4 runs (10 atoms, 98 k-points): from 10 s (bands at 202 k-points) to 13 s (bands at 320 k-points) on 16 vCPUs (AMD EPYC), summing to 46 s.", "BoltzTraP2, band interpolation and Boltzmann transport (10 atoms, 4 bands, 533 irreducible k-points): 9 s on 4 vCPUs (Intel Xeon).", "Together these used 14 vCPU-minutes."]}}